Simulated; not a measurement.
{"formula": "La2PdCu3", "space_group": "Fmmm", "property": "Bader charges", "method": {"name": "r²SCAN, with Bader's analysis of the density", "program": "our DFT code", "known_error": "In our tests on over 100 crystals, our DFT code's and VASP's mean charges of an element differed by 0.01 e in the median, and by about 0.3 e at most, in perchlorates, where our DFT code's match a calculation with all the electrons."}, "notes": ["A Bader charge is not an oxidation state: in a salt it's usually smaller, and in an alloy it also counts how the atoms share the space.", "Our own script averages the atoms' charges, and gives any maximum of the density on a bond between two like atoms of a non-metal or metalloid to those atoms.", "Electrons between the atoms, as in an electride, count as an atom's unless the density has a maximum there."], "values": {"mean_charges_e": {"La": 1.48, "Pd": -1.13, "Cu": -0.61}, "mean_basin_volumes_Å3": {"La": 22.4, "Pd": 24.6, "Cu": 19.1}}, "structure": {"cell": {"a": 7.745, "b": 8.699, "c": 15.032}, "sites": [["La", "8f", 0.25, 0.25, 0.25], ["La", "8g", 0.2484, 0, 0], ["Pd", "8i", 0, 0, 0.1667], ["Cu", "8i", 0, 0, 0.3374], ["Cu", "16m", 0, 0.2434, 0.4186]], "relaxed_in": "r²SCAN", "starting_structure": "a calculated one from the Alexandria database"}, "ground_state": {"method": "r²SCAN", "program": "our DFT code", "energy_above_hull_meV_per_atom": 9, "magnetic_order": "none"}, "run_times": {"this_property": ["Our DFT code, r²SCAN single point with Bader charges (12 atoms, 400 k-points): 17 s on 16 vCPUs (AMD EPYC)."]}}